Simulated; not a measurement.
{"formula": "C6H18N4O4", "space_group": "P2_1/c", "property": "electric field gradients and quadrupole couplings", "method": {"name": "r²SCAN+rVV10", "program": "dft", "known_error": "In our tests on 74 crystals, 83 quadrupole couplings of various elements lay typically 10% from the measured ones, and within 25% four times in five, though small ones can be far off."}, "notes": ["The gradients are for atoms at rest. Vzz is the tensor's principal value of largest size. A coupling is the size of eQVzz/h, for the isotope's tabulated quadrupole moment Q (Stone, IAEA, INDC(NDS)-0833, 2021). A site's number counts its element's sites in the structure's order.", "Our tests had no ²H, and no ¹⁴N in a molecule. Where water or a CH₃, NH₃ or NH₄ group turns, a measured coupling is an average, and can be far smaller.", "The remaining notes are on the crystal's structure and ground state.", "In a crystal of molecules, the gap in r²SCAN+rVV10 was typically 35 to 45% narrower than by G₀W₀ in our tests."], "caution": "Some of these results are doubtful; see the notes after them.", "structure": {"cell": {"a": 5.13, "b": 7.079, "c": 14.175, "beta": 100.08}, "sites": [["C", "4e", 0.0395, 0.0619, 0.0441], ["C", "4e", 0.1916, 0.5951, 0.4042], ["C", "4e", 0.452, 0.1065, 0.3597], ["H", "4e", 0.1132, 0.1981, 0.0231], ["H", "4e", 0.146, 0.6492, 0.8497], ["H", "4e", 0.1373, 0.6021, 0.1197], ["H", "4e", 0.2016, -0.0049, 0.0936], ["H", "4e", 0.2538, 0.0376, 0.8756], ["H", "4e", 0.236, 0.2036, 0.2363], ["H", "4e", 0.2846, 0.5161, 0.0257], ["H", "4e", 0.3609, 0.6528, 0.4539], ["H", "4e", 0.4176, 0.7064, 0.26], ["O", "4e", 0.1243, 0.7212, 0.3242], ["O", "4e", 0.2514, 0.0661, 0.397], ["N", "4e", 0.3031, 0.5681, 0.0936], ["N", "4e", 0.4235, 0.1877, 0.2732]], "relaxed_in": "r²SCAN+rVV10", "starting_structure": "a measured one from the Crystallography Open Database"}, "values": {"sites": {"C1": {"Vzz_1e21_V_per_m2": -0.48, "asymmetry": 0.4}, "C2": {"Vzz_1e21_V_per_m2": 4.03, "asymmetry": 0.19}, "C3": {"Vzz_1e21_V_per_m2": 2.94, "asymmetry": 0.07}, "H1": {"Vzz_1e21_V_per_m2": 2.69, "asymmetry": 0.02, "isotope": "2H", "quadrupole_coupling_size_MHz": 0.186, "highest_NQR_line_MHz": 0.141}, "H2": {"Vzz_1e21_V_per_m2": 3.19, "asymmetry": 0.14, "isotope": "2H", "quadrupole_coupling_size_MHz": 0.22, "highest_NQR_line_MHz": 0.173}, "H3": {"Vzz_1e21_V_per_m2": 3.38, "asymmetry": 0.17, "isotope": "2H", "quadrupole_coupling_size_MHz": 0.233, "highest_NQR_line_MHz": 0.185}, "H4": {"Vzz_1e21_V_per_m2": 2.7, "asymmetry": 0.02, "isotope": "2H", "quadrupole_coupling_size_MHz": 0.186, "highest_NQR_line_MHz": 0.141}, "H5": {"Vzz_1e21_V_per_m2": 2.67, "asymmetry": 0.07, "isotope": "2H", "quadrupole_coupling_size_MHz": 0.184, "highest_NQR_line_MHz": 0.142}, "H6": {"Vzz_1e21_V_per_m2": 3.15, "asymmetry": 0.18, "isotope": "2H", "quadrupole_coupling_size_MHz": 0.218, "highest_NQR_line_MHz": 0.173}, "H7": {"Vzz_1e21_V_per_m2": 3.09, "asymmetry": 0.2, "isotope": "2H", "quadrupole_coupling_size_MHz": 0.213, "highest_NQR_line_MHz": 0.171}, "H8": {"Vzz_1e21_V_per_m2": 2.63, "asymmetry": 0.08, "isotope": "2H", "quadrupole_coupling_size_MHz": 0.182, "highest_NQR_line_MHz": 0.14}, "H9": {"Vzz_1e21_V_per_m2": 3.13, "asymmetry": 0.2, "isotope": "2H", "quadrupole_coupling_size_MHz": 0.216, "highest_NQR_line_MHz": 0.173}, "O1": {"Vzz_1e21_V_per_m2": 15.0, "asymmetry": 0.99, "isotope": "17O", "quadrupole_coupling_size_MHz": 9.27, "highest_NQR_line_MHz": 2.46}, "O2": {"Vzz_1e21_V_per_m2": 12.6, "asymmetry": 0.93, "isotope": "17O", "quadrupole_coupling_size_MHz": 7.82, "highest_NQR_line_MHz": 2.09}, "N1": {"Vzz_1e21_V_per_m2": -7.72, "asymmetry": 0.31, "Vzz_axis": "at 88° to the line to its nearest atom, an H", "isotope": "14N", "quadrupole_coupling_size_MHz": 3.81, "highest_NQR_line_MHz": 3.15}, "N2": {"Vzz_1e21_V_per_m2": -7.36, "asymmetry": 0.36, "Vzz_axis": "at 86° to the line to its nearest atom, an H", "isotope": "14N", "quadrupole_coupling_size_MHz": 3.64, "highest_NQR_line_MHz": 3.06}}}, "ground_state": {"method": "r²SCAN+rVV10", "program": "dft", "energy_above_hull_meV_per_atom": 73, "magnetic_order": "none"}, "notes_on_the_results": {"notes": ["By Löwdin's projections, N1's p orbital along the axis of Vzz holds 1.69 electrons, and the two across it 1.29 each on average; N2's p orbital along the axis of Vzz holds 1.68 electrons, and the two across it 1.29 each on average. These counts move charge from anions to cations, so they compare only between sites with like neighbours, and to about 0.03 electron. In our tests such counts followed large changes of a gradient, but not always those of about 10%.", "Where the asymmetry is near 1, Vzz's sign and axis say little.", "The remaining notes are on the crystal's structure and ground state.", "Its volume ends 8% smaller than in the measured structure from which it began. The calculation leaves out thermal and zero-point expansion."]}, "run_times": {"this_property": ["r²SCAN+rVV10 single point with electric field gradients (64 atoms, 84 k-points): 15 s on 16 vCPUs (AMD EPYC).", "r²SCAN+rVV10 single point (64 atoms, 84 k-points): 18 s on 16 vCPUs (AMD EPYC).", "Together these used 8.8 vCPU-minutes."]}}